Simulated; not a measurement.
{"formula": "Cu2SiSe3", "space_group": "Cmc2_1", "property": "lattice thermal conductivity", "of": {"temperature_K": 600}, "method": {"name": "the phonons' Boltzmann equation with three-phonon, four-phonon and isotope scattering, and wave-like tunnelling between branches, on forces from r²SCAN", "program": "The DFT code, phono3py 4.13 and FourPhonon 1.3, with our own scripts for the force constants", "known_error": "In our test of r²SCAN near 300 K on 7 crystals with such strongly damped phonons, it was typically a factor of 1.4 from the measured value, and mostly too low."}, "notes": ["The crystal is taken as perfectly ordered, and any mixing of its elements on one kind of site, as in a solid solution, would usually lower the conductivity, and greatly if their masses differ widely.", "The conductivity is a mean over directions, for the perfect lattice as it is at 0 K, whether or not that survives to this temperature.", "The force constants were fitted to the forces in 118 randomly displaced supercells, with Born charges found by perturbation theory with r²SCAN.", "The strongest bonds set the cubic forces' share, which says little of a loosely held atom.", "The carriers' medians are weighted by the heat that each mode carries, and that of the free path needn't be the product of the other two. These medians follow whichever modes still carry the heat, so more scattering can raise them.", "Branches are counted from the lowest at each wavevector.", "The phonons' mesh has 810 wavevectors, and a listed mode's share of the heat is that of all its equivalent wavevectors together. The modes nearest Γ also stand for the longer waves that the mesh misses, so their shares, and those of the lowest frequencies, depend on the mesh. The four-phonon rates are sampled at random, so the lifetime and share of a mode that is scattered mostly that way can be far off.", "Tunnelling between branches is in the conductivity, and is left out of the shares of the heat and of the medians.", "An element's sites are numbered in the order in which the structure lists them.", "Wavevectors q are in the reciprocal axes of the conventional cell.", "The remaining notes are on the crystal's structure and ground state.", "r²SCAN puts Cu's and Ag's filled d levels too high, so such a compound's gap is typically 0.6 to 1.1 eV too narrow, and can close."], "caution": "Some of these results are doubtful; see the notes after them.", "structure": {"cell": {"a": 11.557, "b": 6.717, "c": 6.399}, "sites": [["Cu", "8b", 0.1627, 0.1639, 0], ["Si", "4a", 0, 0.3303, 0.4717], ["Se", "4a", 0, 0.3391, 0.8485], ["Se", "8b", 0.1639, 0.1739, 0.3731]], "relaxed_in": "r²SCAN", "starting_structure": "a calculated one from the Open Quantum Materials Database"}, "values": {"conductivity_W_per_m_K": 1.9, "conductivity_by_axis_W_per_m_K": {"a": 1.9, "b": 1.8, "c": 2.1}, "isotopically_pure_conductivity_W_per_m_K": 1.9, "conductivity_in_100_nm_grains_W_per_m_K": 1.2, "conductivity_by_axis_within_one_100_nm_grain_W_per_m_K": {"a": 1.1, "b": 1.1, "c": 1.2}, "frequency_below_which_heat_is_carried_in_100_nm_grains_cm-1": {"50%": 37, "90%": 88}, "percent_of_heat_by_the_lowest_three_branches_in_100_nm_grains": 79, "lattice_thermal_diffusivity_mm2_per_s": 0.98, "isochoric_heat_capacity_MJ_per_m3_K": 1.96, "heat_carriers": {"median_free_path_nm": 73, "median_speed_km_per_s": 2.2, "median_lifetime_ps": 25, "percent_of_heat_capacity_that_carries_half_the_heat": 0.26}, "frequency_below_which_heat_is_carried_cm-1": {"50%": 30, "90%": 60}, "percent_of_heat_by_frequency_cm-1": {"0 to 20": 23, "20 to 30": 27, "30 to 40": 23, "40 to 50": 12, "50 to 60": 5, "60 to 70": 2, "70 to 80": 1, "80 to 90": 1, "90 to 100": 1, "over 100": 5}, "percent_of_heat_by_branch": {"1": 31, "2": 35, "3": 22, "4": 2, "5": 2, "6": 0, "7 to 36": 8}, "modes_that_carry_the_most_heat": [{"branch": 3, "at": "q = (0, 0, 1/9)", "equivalent_wavevectors": 2, "frequency_cm-1": 30, "speed_km_per_s": 5.0, "lifetime_ps": 38, "percent_of_heat": 4.1}, {"branch": 2, "at": "q = (1/5, 1/9, 1/9)", "equivalent_wavevectors": 8, "frequency_cm-1": 26, "speed_km_per_s": 2.6, "lifetime_ps": 37, "percent_of_heat": 3.2}, {"branch": 3, "at": "q = (0, 1/9, 0)", "equivalent_wavevectors": 2, "frequency_cm-1": 26, "speed_km_per_s": 4.6, "lifetime_ps": 35, "percent_of_heat": 3.0}, {"branch": 2, "at": "q = (0, 0, 1/9)", "equivalent_wavevectors": 2, "frequency_cm-1": 13, "speed_km_per_s": 2.1, "lifetime_ps": 150, "percent_of_heat": 3.0}, {"branch": 1, "at": "q = (1/5, 0, 0)", "equivalent_wavevectors": 2, "frequency_cm-1": 13, "speed_km_per_s": 2.3, "lifetime_ps": 130, "percent_of_heat": 2.8}, {"branch": 3, "at": "q = (0, 1/9, 1/9)", "equivalent_wavevectors": 4, "frequency_cm-1": 36, "speed_km_per_s": 4.4, "lifetime_ps": 20, "percent_of_heat": 2.8}, {"branch": 3, "at": "q = (1/5, 0, 0)", "equivalent_wavevectors": 2, "frequency_cm-1": 27, "speed_km_per_s": 4.5, "lifetime_ps": 31, "percent_of_heat": 2.8}, {"branch": 2, "at": "q = (0, 1/9, 0)", "equivalent_wavevectors": 2, "frequency_cm-1": 13, "speed_km_per_s": 2.3, "lifetime_ps": 120, "percent_of_heat": 2.6}], "heat_capacity_weighted_anharmonic_linewidth_percent_of_frequency": 6.9, "that_linewidth_without_four_phonon_scattering_percent": 4.3, "cubic_forces_at_classical_thermal_displacements_percent_of_harmonic": 30, "four_phonon_percent_of_heat_carrying_phonons_scattering": 23, "tunnelling_percent_of_conductivity": 8}, "ground_state": {"method": "r²SCAN", "program": "dft", "energy_above_hull_meV_per_atom": 24, "magnetic_order": "none"}, "notes_on_the_results": {"notes": ["The conductivity would be 30% higher without four-phonon scattering, and unchanged in the relaxation-time approximation.", "Our own correction for the longest sound waves, which phono3py's mesh samples poorly, gives 18% of the conductivity.", "The grains' walls are taken to scatter every phonon. The conductivity in grains includes 0.15 W/(m K) of tunnelling, which was calculated again with the walls' scattering added to the modes' widths. The values by axis within one grain include tunnelling.", "Tunnelling isn't calculated again for the mean values without four-phonon scattering and with one isotope of each element, but is held at 0.15 W/(m K).", "By the fitted force constants, the lowest optical mode at Γ is 51 cm⁻¹, moving the atoms mostly along a, with 52% of its kinetic energy on Cu and 45% on Se (30% on Se2 and 16% on Se1); and the lowest mode of the waves that double the cell, at q = (0, 0, 1/2), is 44 cm⁻¹, moving the atoms mostly along a, with 51% of its kinetic energy on Se (33% on Se2 and 18% on Se1) and 45% on Cu. A mode can be low because its atoms are heavy, so these shares needn't show which atom is held most loosely.", "At 600 K its phonons are strongly damped. Heat then also shifts their frequencies, which is left out, and can change the value by a third or more.", "A separate calculation of its harmonic spectrum, by frozen waves, found no imaginary mode at its own wavevectors."]}, "run_times": {"this_property": ["Drawing of randomly displaced supercells: 2 s on 4 vCPUs (AMD EPYC).", "r²SCAN single point, 102 runs: from 11 s (36 atoms, 12 k-points) to 45 s (60 atoms, 16 k-points) on 16 vCPUs (AMD EPYC), summing to 35 min.", "r²SCAN single point, 20 runs (36 atoms): from 29 s to 50 s (both of those: 2×2×2 k-mesh) on 4 vCPUs (AMD EPYC), summing to 13 min.", "r²SCAN DFPT permittivity and Born charges with their ground state (12 atoms, 96 k-points, 336-point k-mesh for the density and further k-points of its own for the field's response): 3.5 min on 16 vCPUs (AMD EPYC).", "phono3py and FourPhonon, phonon Boltzmann transport with three-phonon scattering and randomly sampled four-phonon processes, after a fit of force constants to given forces (12 atoms, 810 three-phonon q-points): 4.9 min on 16 vCPUs (AMD EPYC).", "Together these used 12 vCPU-hours."]}}